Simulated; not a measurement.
{"formula": "Pr2O2(CN2)", "space_group": "P-3m1", "property": "band gap", "method": {"name": "HSE06, without phonons or spin–orbit coupling", "program": "our DFT code"}, "notes": ["Real 4f levels can lie within the gap, and absorb light below it.", "The remaining notes are on the crystal's structure and ground state.", "Pr is calculated as trivalent, with its 4f electrons held in the core, so their moment and levels are left out. Its PAW file is pslibrary's, regenerated with an added f projector that was set by agreement with VASP.", "Pr's filled 4f level can really lie above the anions' bands, and narrow the gap greatly. Pr₂O₃'s measured optical gap is 3.9 eV (quoted by Boust et al., arXiv:2110.00400), while in our test HSE06 gave 5.3 with Pr's 4f shell frozen."], "values": {"band_gap_eV": 4.92, "gap_type": "direct", "valence_top_at": "Γ", "conduction_bottom_at": "Γ", "least_direct_gap_eV": 4.92}, "structure": {"cell": {"a": 3.949, "c": 8.386}, "sites": [["Pr", "2d", "1/3", "2/3", 0.3184], ["C", "1a", 0, 0, 0], ["O", "2d", "1/3", "2/3", 0.6037], ["N", "2c", 0, 0, 0.1465]], "relaxed_in": "r²SCAN", "starting_structure": "a calculated one from the Materials Project"}, "ground_state": {"method": "r²SCAN", "program": "our DFT code", "energy_above_hull_meV_per_atom": 0, "band_gap_eV": 4.08, "magnetic_order_without_4f_moments": "none"}, "notes_on_the_results": {"on_the_method": {"known_error": "In our tests on crystals other than halides to which it gave 4 to 6 eV, HSE06 missed 14 measured band gaps by 0.4 eV on average, nearly always too narrow, and 28 edges of absorption by as much, either way."}}, "run_times": {"this_property": ["Our DFT code, HSE06 single point with band energies (7 atoms, 75 k-points, bands at 6 k-points): 33 s on 16 vCPUs (AMD EPYC)."]}}